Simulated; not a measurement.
{"formula": "Ba2SnSb2", "space_group": "Cmc2_1", "property": "Mössbauer parameters", "of": {"nucleus": "119Sn"}, "method": {"name": "r²SCAN+rVV10", "program": "dft", "known_error": "In our tests its isomer shifts missed 27 measured ones by 0.12 mm/s on average, and its splittings were typically a quarter off, and too large for tin(II)."}, "notes": ["The parameters are for atoms at rest. Velocities are for the γ ray of 23.87 keV. The splitting has the sign of eQVzz, for the excited level's tabulated quadrupole moment Q of −132 mb (Stone, IAEA, INDC(NDS)-0833, 2021).", "The isomer shift is against CaSnO₃ or SnO₂, from the density at the nucleus by a straight line that is fitted to the measured shifts of 27 sites. How well it ranks similar crystals hasn't been tested.", "Spin–orbit coupling is left out, which can move the gradients at and beside Sn and Sb. In our tests it moved some heavy elements' by next to nothing, and Bi's in Bi₂Se₃ by over half."], "caution": "The crystal's structure or ground state is in some doubt; see the notes after the results.", "values": {"sites": {"Sn": {"isomer_shift_mm_per_s": 2.4, "quadrupole_splitting_mm_per_s": 1.15, "Vzz_1e21_V_per_m2": -13.9, "asymmetry": 0.04, "Vzz_axis": "at 50° to its shortest bond (to Sb)"}}}, "structure": {"cell": {"a": 4.597, "b": 22.332, "c": 7.39}, "sites": [["Ba", "4a", 0, 0.033, 0], ["Ba", "4a", 0, 0.1961, 0.3163], ["Sn", "4a", 0, 0.3924, 0.2031], ["Sb", "4a", 0, 0.1843, 0.7979], ["Sb", "4a", 0, 0.4197, 0.8265]], "relaxed_in": "r²SCAN+rVV10", "starting_structure": "a calculated one from the Alexandria database"}, "ground_state": {"method": "r²SCAN+rVV10", "program": "dft", "energy_above_hull_meV_per_atom": 3, "magnetic_order": "none"}, "notes_on_the_results": {"notes": ["By Löwdin's projections, Sn's valence shell holds 1.50 s and 2.47 p electrons, of which the p orbital along the axis of Vzz holds 0.95 electrons, and the two across it 0.76 each on average. These counts move charge from anions to cations, so they compare only between sites with like neighbours, and to about 0.03 electron. In our tests an imbalance of under 0.2 electron followed the gradient poorly. In a few test crystals an s electron was worth about +3.6 mm/s of shift, and a p electron −0.4.", "The remaining notes are on the crystal's structure and ground state.", "In r²SCAN+rVV10, a gap as narrow as this crystal's is often half the real one, or less."]}, "run_times": {"this_property": ["r²SCAN+rVV10 single point with electric field gradients (10 atoms, 135 k-points): 36 s on 4 vCPUs (AMD EPYC).", "r²SCAN+rVV10 single point (10 atoms, 135 k-points): 51 s on 4 vCPUs (AMD EPYC).", "Together these used 5.8 vCPU-minutes."]}}